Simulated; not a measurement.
{"formula": "PtC4O2N2H10Cl2", "space_group": "P-1", "property": "refractive index and optical absorption", "method": {"name": "r²SCAN+rVV10 by independent particles, moved to HSE06's gap, without excitons, local fields, phonons or spin–orbit coupling", "program": "dft", "known_error": "In our tests on three crystals of molecules or rare-gas atoms the refractive index was 6 to 9% too high, partly because their relaxed cells are denser than the measured ones."}, "notes": ["If p, d or f levels of Pt form a band edge, spin–orbit coupling mixes them, which can brighten a weak or forbidden transition, though not one that parity forbids, and can shrink the spread between polarisations.", "If this gap lies between the filled and the empty d levels of Pt, excitations within that shell can absorb light far below it.", "The onsets rest on HSE06's gap, which is too narrow in such crystals, and leave out excitons, which lower a real edge and so take back much of that error, or reverse it. In our two tests, that gap lay 0.3 and 0.4 eV above the measured edge of absorption.", "Coordinates of k are in the reciprocal axes of the conventional cell.", "The remaining notes are on the crystal's structure and ground state.", "In a crystal of molecules, the gap in r²SCAN+rVV10 was typically 35 to 45% narrower than by G₀W₀ in our tests.", "With spin–orbit coupling a gap in r²SCAN+rVV10 is usually too narrow, so it needn't be nearer the real one than the gap without."], "caution": "Some of these results are doubtful; see the notes after them.", "values": {"refractive_index_at_long_wavelengths": 1.79, "electronic_permittivity": 3.22, "refractive_index_at_589_nm": 1.83, "refractive_index_at_589_nm_by_polarisation": {"nearly perpendicular to the bc plane": 1.72, "at 28° from c": 1.82, "at 15° from b": 1.94}, "birefringence_at_long_wavelengths": 0.19, "birefringence_at_589_nm": 0.214, "abbe_number": 31, "onset_of_direct_absorption_at_1_per_μm_eV": 4.6, "onset_above_band_gap_eV": 0.32, "onset_of_direct_absorption_at_10_per_μm_eV": 5.11, "direct_absorption_at_589_nm_per_μm": 0, "efficiency_of_an_ideal_solar_cell_0.5_μm_thick_by_direct_absorption_percent": 0.0}, "structure": {"cell": {"a": 3.906, "b": 6.787, "c": 8.593, "alpha": 76.7, "beta": 83.72, "gamma": 79.06}, "sites": [["N", "2i", 0.171, 0.8996, 0.8005], ["H", "2i", 0.0648, 0.7938, 0.5101], ["H", "2i", 0.0604, 0.3473, 0.1482], ["H", "2i", 0.1642, 0.5313, 0.6098], ["H", "2i", 0.4872, 0.6941, 0.5738], ["H", "2i", 0.4401, 0.1128, 0.7399], ["Pt", "1a", 0, 0, 0], ["C", "2i", 0.0987, 0.742, 0.7614], ["C", "2i", 0.2113, 0.6855, 0.6052], ["O", "2i", 0.3666, 0.0169, 0.6845], ["Cl", "2i", 0.3039, 0.706, 0.1523]], "relaxed_in": "r²SCAN+rVV10", "starting_structure": "a measured one from the Crystallography Open Database"}, "ground_state": {"method": "r²SCAN+rVV10", "program": "dft", "energy_above_hull_meV_per_atom": 352, "magnetic_order": "none"}, "notes_on_the_results": {"notes": ["Every transition is moved up by 1.20 eV, which makes the least direct gap 4.33 eV, as in HSE06. The band gap in HSE06 is 4.28 eV, and without phonons nothing is absorbed between the two.", "The transition across r²SCAN+rVV10's least direct gap, at a point near k = (0.47, −0.27, 0.15), is weak: its Kane energy 2|p|²/m is 0.01 eV, as a mean over polarisations. The first transition at that point whose mean Kane energy is 1 eV or more lies 2.33 eV higher.", "Some polarisation reaches 1 per μm at 4.58 eV, and at 5.01 eV all of them do, a spread of 0.43 eV. The first polarisation lies at 24° from b and the last at 44° from c, 89° apart.", "Up to 11 eV, the mean ε₂, smoothed by 0.1 eV, has peaks of 2.8 at 5.4 eV, 1.0 at 6.0 eV and 8.0 at 7.2 eV.", "Spin–orbit coupling, which is left out, narrows the least direct gap by 0.26 eV, and may move the onsets by as much.", "The remaining notes are on the crystal's structure and ground state.", "Its volume ends 5% smaller and its cell's a ends 7% shorter than in the measured structure from which it began. The calculation leaves out thermal and zero-point expansion."]}, "run_times": {"this_property": ["HSE06 single point with band energies (21 atoms, 30 k-points, bands at 8 k-points): 15 s on 16 vCPUs (AMD EPYC).", "r²SCAN+rVV10 single point with independent-particle optics (21 atoms, 84 k-points, 98 bands, k·p interpolation between the k-points): 24 s on 16 vCPUs (AMD EPYC).", "r²SCAN+rVV10 single point with independent-particle optics (21 atoms, 84 k-points, 1 k-point for the optics, 36 empty bands): 10 s on 16 vCPUs (AMD EPYC).", "Together these used 13 vCPU-minutes."]}}